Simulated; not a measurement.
{"formula": "OsCl2F3", "space_group": "P-1", "property": "refractive index and optical absorption", "method": {"name": "r²SCAN+rVV10 by independent particles, moved to HSE06's gap, without excitons, local fields, phonons or spin–orbit coupling", "program": "dft", "known_error": "We have no test on magnets, and in our tests on 54 other crystals with direct gaps over 1.2 eV, it missed the refractive index measured below the gap by 3% on average."}, "notes": ["In a magnet one shift for all transitions is crude, and those within an ion's own shell, which colour many such crystals, are missing. If p, d or f levels of Os form a band edge, spin–orbit coupling mixes them, which can brighten a weak or forbidden transition, though not one that parity forbids.", "Spin–orbit coupling, which is left out, may change the gap and this spectrum.", "The onsets share the error of HSE06's gap. In our one test on a magnet of a 4d or 5d metal HSE06's gap was about 2 eV wider than the measured one, and in 44 magnetic insulators of 3d metals it missed by 0.7 eV on average.", "Coordinates of k are in the reciprocal axes of the conventional cell.", "The remaining notes are on the crystal's structure and ground state.", "Without a U, the gap in r²SCAN+rVV10 of a compound with moments on an open d shell can be several times too narrow.", "With spin–orbit coupling a gap in r²SCAN+rVV10 is usually too narrow, so it needn't be nearer the real one than the gap without.", "The magnetic orders were compared without spin–orbit coupling, which is strong on Os, and can change which is lowest.", "r²SCAN+rVV10 can choose the wrong magnetic order, or give one to a crystal that really has none."], "structure": {"cell": {"a": 5.795, "b": 6.294, "c": 6.804, "alpha": 71.62, "beta": 74.6, "gamma": 84.64}, "sites": [["Os", "2i", 0.122, 0.2007, 0.2834], ["Cl", "2i", 0.2896, 0.5157, 0.2366], ["Cl", "2i", 0.4646, 0.0063, 0.2506], ["F", "2i", 0.0629, 0.1021, 0.6063], ["F", "2i", 0.1235, 0.2459, 0.001], ["F", "2i", 0.1885, 0.6729, 0.6724]], "relaxed_in": "r²SCAN+rVV10", "starting_structure": "a calculated one from the Alexandria database"}, "values": {"refractive_index_at_long_wavelengths": 1.97, "electronic_permittivity": 3.89, "refractive_index_at_589_nm": 2.13, "refractive_index_at_589_nm_by_polarisation": {"at 12° from c": 1.88, "at 42° from a": 2.18, "at 41° from b": 2.31}, "birefringence_at_long_wavelengths": 0.329, "birefringence_at_589_nm": 0.432, "abbe_number": null, "onset_of_direct_absorption_at_1_per_μm_eV": 2.61, "onset_above_band_gap_eV": 0.05, "onset_of_direct_absorption_at_10_per_μm_eV": 2.77, "direct_absorption_at_589_nm_per_μm": 0, "efficiency_of_an_ideal_solar_cell_0.5_μm_thick_by_direct_absorption_percent": 9.4}, "ground_state": {"method": "r²SCAN+rVV10", "program": "dft", "energy_above_hull_meV_per_atom": 25, "magnetic_order": "antiferromagnetic"}, "notes_on_the_results": {"notes": ["Every transition is moved up by 1.14 eV, which makes the least direct gap 2.61 eV, as in HSE06. The band gap in HSE06 is 2.56 eV, and without phonons nothing is absorbed between the two.", "The transition across r²SCAN+rVV10's least direct gap, at a point near k = (0.42, 0.5, 0.1), is forbidden or nearly so: its Kane energy 2|p|²/m is under 0.01 eV. No transition at that point up to 3.0 eV higher has a mean Kane energy of 1 eV.", "The polarisations' onsets lie close together: their spread, from where one reaches 1 per μm to where all do, is 0.01 eV.", "Up to 10 eV, the mean ε₂, smoothed by 0.1 eV, has 8 peaks, of which the lowest in energy and the most prominent are 3.3 at 3.0 eV, 3.2 at 3.8 eV, 5.0 at 4.6 eV and 5.6 at 8.9 eV.", "The mean index rises by 0.2669 from 656 to 486 nm, for an Abbe number of 4.2, which doesn't count, since the crystal absorbs at or near those wavelengths.", "Sunlight (AM1.5G) offers 5.5 mA/cm² above the band gap of 2.56 eV, of which a film 500 nm thick on a mirror, with no reflection at its front, absorbs 4.5. With only the radiative loss of a perfect absorber with that gap, a film's efficiency would be 9.4%."]}, "run_times": {"this_property": ["HSE06 single point with band energies (12 atoms, 36 k-points, bands at 8 k-points, spin-polarised): 64 s on 16 vCPUs (Intel Xeon).", "r²SCAN+rVV10 single point with independent-particle optics (12 atoms, 180 k-points, 106 bands, k·p interpolation between the k-points, spin-polarised): 2.1 min on 16 vCPUs (Intel Xeon).", "r²SCAN+rVV10 single point with independent-particle optics (12 atoms, 180 k-points, 1 k-point for the optics, 27 empty bands, spin-polarised): 85 s on 16 vCPUs (Intel Xeon).", "Together these used 73 vCPU-minutes."]}}